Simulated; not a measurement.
{"property": "core-level binding energies and their shifts (XPS)", "surface": "bare Cu(111)", "species": "PMe3 (trimethylphosphine), adsorbed whole. Its P is bonded to 1 Cu of the surface.", "structure_from": "r²SCAN+rVV10 in our DFT code relaxed it, after a search with a learned potential. It's the lowest structure found in which the adsorbate stays whole, and its reactions, which may lead lower, weren't searched for. In that functional it lies at -1.76 eV from the clean slab and the free adsorbate.", "series": ["Core levels after adsorption of compounds of P on bare Cu(111), changing the ligands", "Core levels after adsorption of the compounds MMe3 on bare Cu(111), changing the central atom M", "Core levels after adsorption of PMe3 on the metals, nitrides and oxides that meet in selective deposition, changing the surface"], "slab": "The slab was cut from the bulk crystal, with 4 atomic layers. The lowest 2 are held at the bulk's places. Here its cell has 64 Cu, P, 3 C and 9 H in all, on 0.88 nm², which makes 1.14 of the added species per nm².", "definition": "A binding energy is the energy that takes one electron out of that atom's core shell, with the other electrons relaxed and the nuclei held, as in the main line of an X-ray photoelectron spectrum (XPS). It counts from the Fermi level. For a shift from a gas, the clean face's work function is added. A shift is this line less the other, so that a positive one is a higher binding energy. Its initial-state part is the change in the depth of the shell's Kohn–Sham level without a hole, and its final-state part is the rest, which is negative where the hole is better screened. Satellites, multiplets and vibrations are left out.", "method": "Plane-wave PAW DFT in VASP 6.6.1, in r²SCAN, RPBE and PBEsol, all on that one structure, with a cutoff of 450 eV, real-space projectors, Gaussian smearing of 0.15 eV, a shifted 4×4 mesh, and the Coulomb kernel cut off across the vacuum. The PAW files are Cu, P_GW, C and H. Each energy is the difference of two self-consistent total energies, with and without the hole (ΔSCF). The hole is spherical and has no spin, and the rest of the core is frozen. The runs have no spin. The electron goes to the Fermi level. Our own classical correction, for a charge and its mirror image with the calculated dipole, takes out the repulsion of the hole's periodic images. Charges are Bader's, from critic2, and count the hole's own. They're only a rough guide to a shift, since a hole makes its atom's basin swell, and the border between two atoms of one element moves easily. So a species' gain of Bader electrons overstates what the hole draws from the slab, most of all where its atom is bonded to the surface. A bond here is a distance within about 0.4 Å of the sum of two covalent radii.", "scale": "The calculation gives only differences, so each functional is made to match one measured line of each element, which no shift depends on: P 2p3/2 at 137.04 eV in PH3 gas (our estimate from the 136.87 eV of Perry et al., 1974, on a later calibration); C 1s at 290.84 eV in CH4 gas (as given by Wang and Chong, 2025); Cu 2p3/2 at 932.7 eV from the Fermi level in copper (as given by the X-Ray Data Booklet).", "known_errors": "Our lab check was on faces of metals, clean and with atoms or small molecules. r²SCAN missed 19 measured shifts of the substrate's own top atoms by 0.07 eV on average, or 20% of their mean size (RPBE by 0.06 eV and PBEsol by 0.06 eV), and by 0.1 at most, and had the right sign in 15 of the 15 of 0.2 eV or more. It missed 34 binding energies by 0.20 eV on average, or 0.05% (RPBE by 0.26 eV and PBEsol by 0.27 eV), and by 0.7 at most. In a change of those from one species or surface to another it missed by 0.29 eV, or 23% of the changes' mean size. That met our own marks. It had no case like this one, with such a species on this sort of substrate, so these values' errors may be larger. On the molecules by which we chose the PAW files, r²SCAN's shifts differed on average from those of all-electron PySCF, whose whole core relaxes, by 0.25 eV for P (7%; 6 molecules; 0.10 eV in the final-state part alone), 0.05 eV for C (1%; 10 molecules; 0.03 eV in the final-state part alone) and 0.09 eV for Cu (16%; 3 molecules; 0.10 eV in the final-state part alone). In tests on Al, Cu or Ru, a line moved by 0.02 eV on average and 0.07 at most with the holes twice as far apart, at the same coverage (6 holes, in PBEsol); by 0.01 eV on average and 0.02 at most with a finer k-mesh (6 holes, in PBEsol); by 0.04 eV on average and 0.14 at most with a cutoff of 600 eV and exact projectors (6 holes, in r²SCAN). At the top of a tall species the holes' distance moved one by 0.11 eV. No thicker slab of a metal was tested. No shift of a surface species from a free molecule was checked against measurements, and such a one also has the error of the face's vacuum level. The lines are for this coverage, and include the field of the species in the other cells. In three PBEsol tests outside metals, a quarter of the coverage moved a line by 0.14 to 0.37 eV, or 14 to 27% of the species' change to the vacuum level. A line also depends on its structure: bonds 0.02 Å shorter moved one molecule's Hf 4f by 0.22 eV.", "substrate": {"about": "Its own lines are of a hole in a supercell of 64 atoms of the bulk crystal, at the slab's calculated lattice. The scales' crystals have lattices of their own, so even a pure metal's line can differ a little from the one that sets its scale.", "binding_energy_eV": {"Cu 2p3/2": {"r²SCAN": 932.8, "RPBE": 932.81, "PBEsol": 932.81}}, "clean_face's_work_function_eV": {"r²SCAN": 4.85, "RPBE": 4.61, "PBEsol": 4.92}, "work_function_with_the_species_in_r²SCAN_eV": 3.48}, "lines": [{"line": "P 2p3/2", "atom": "P1", "which_is": "P in PMe3, bonded to 3 C, and to Cu of the surface", "atoms_like_it_with_itself": 1, "bond_lengths_ang": {"C": [1.83, 1.83, 1.83], "surface Cu": [2.23]}, "height_over_the_clean_face's_outermost_heavy_atom_ang": 2.4, "binding_energy_eV": {"r²SCAN": 130.92, "RPBE": 130.92, "PBEsol": 130.87}, "shifts": [{"from": "free PMe3's P bonded to 3 C", "eV": {"r²SCAN": -0.07, "RPBE": -0.28, "PBEsol": -0.12}, "initial-state_part_in_r²SCAN_eV": 2.49, "final-state_part_in_r²SCAN_eV": -2.56}], "in_r²SCAN": {"bader_charge_without_and_with_the_hole_e": [1.68, 0.37], "species'_gain_of_bader_electrons_with_the_hole": 0.61, "correction_for_the_hole's_images_already_included_eV": -0.05}}, {"line": "C 1s", "atom": "C2", "which_is": "C in PMe3, bonded to 3 H and P", "atoms_like_it_with_itself": 3, "bond_lengths_ang": {"H": [1.09, 1.09, 1.09], "P": [1.83]}, "height_over_the_clean_face's_outermost_heavy_atom_ang": 3.2, "doubt": "With a hole in every cell the work function is under 2 eV, so the species probably draws too many electrons. In one such test, putting the holes twice as far apart cut those by 30%, and the line by 0.11 eV.", "binding_energy_eV": {"r²SCAN": 284.94, "RPBE": 284.94, "PBEsol": 284.85}, "shifts": [{"from": "free PMe3's C bonded to 3 H and P", "eV": {"r²SCAN": -0.5, "RPBE": -0.7, "PBEsol": -0.56}, "initial-state_part_in_r²SCAN_eV": 1.57, "final-state_part_in_r²SCAN_eV": -2.07}], "in_r²SCAN": {"bader_charge_without_and_with_the_hole_e": [-0.65, -1.37], "species'_gain_of_bader_electrons_with_the_hole": 0.48, "correction_for_the_hole's_images_already_included_eV": -0.09}}, {"line": "Cu 2p3/2", "atom": "Cu3", "which_is": "surface Cu bonded to 9 Cu, and to P of the species", "atoms_like_it_with_itself": 1, "bond_lengths_ang": {"Cu": "2.54 to 2.59", "species P": [2.23]}, "height_over_the_clean_face's_outermost_heavy_atom_ang": 0.1, "binding_energy_eV": {"r²SCAN": 933.1, "RPBE": 933.1, "PBEsol": 933.1}, "shifts": [{"from": "the substrate's own line", "eV": {"r²SCAN": 0.3, "RPBE": 0.29, "PBEsol": 0.29}, "initial-state_part_in_r²SCAN_eV": 0.5, "final-state_part_in_r²SCAN_eV": -0.2}], "in_r²SCAN": {"bader_charge_without_and_with_the_hole_e": [0.01, 0.51], "correction_for_the_hole's_images_already_included_eV": 0.0}}], "agreement_of_the_functionals": {"shifts_whose_sign_they_agree_on": 2, "shifts_whose_sign_they_disagree_on": 0, "other_shifts_within_0.1_eV_of_zero_in_one_or_more": 1, "their_mean_span": "0.14 eV, or 49% of the shifts' mean size"}, "clean_face's_top_atoms'_binding_energies_in_r²SCAN_eV": ["Cu bonded to 9 Cu, 0.0 Å deep: 932.48", "Cu bonded to 12 Cu, 2.0 Å deep: 932.77"], "structure": {"about": "In Å, with z along the outward normal. The atoms with lines are numbered, and the rest of the species and the slab's nearest atoms follow.", "cell_ang": [[10.07, 0.0, 0.0], [-5.035, 8.721, 0.0], [0.0, 0.0, 21.0]], "atoms": ["P1 0.00 0.00 0.00", "C2 -1.47 0.72 0.80", "Cu3 0.01 0.00 -2.23", "C 0.11 -1.64 0.80", "H 0.10 -1.53 1.89", "H -0.73 -2.26 0.48", "H 1.03 -2.13 0.49", "H -1.38 0.67 1.89", "H -2.36 0.17 0.48", "H -1.59 1.76 0.48", "C 1.36 0.92 0.80", "H 1.27 0.86 1.89", "H 1.33 1.96 0.48", "H 2.32 0.50 0.49", "Cu 1.28 -2.20 -2.38", "Cu 1.27 2.20 -2.39", "Cu 2.54 -0.01 -2.38", "Cu -1.27 -2.20 -2.38", "Cu -1.26 2.20 -2.38", "Cu -2.53 -0.01 -2.38", "Cu -1.23 0.71 -4.38", "Cu 0.01 -1.45 -4.38", "Cu 1.26 0.71 -4.38"]}, "run_times": ["the ground state of a slab in VASP, in PBEsol and then RPBE and then r²SCAN (77 atoms): 2,069 s on 16 vCPUs (Intel Xeon).", "a core hole of a slab in VASP, in PBEsol and then RPBE and then r²SCAN, 3 runs (77 atoms): 1,777 to 2,022 s each on 16 vCPUs (AMD EPYC)."]}